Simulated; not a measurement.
{"formula": "Mn2CoSb", "space_group": "Imm2", "property": "thermal expansion", "method": {"name": "the quasi-harmonic approximation to first order (Grüneisen's relation), by finite displacements in r²SCAN", "program": "The DFT code for the forces and stresses, with our own scripts for the phonons and their sums", "known_error": "In our test of r²SCAN on 24 metals, mostly elements, which left out unsettled results, the mean coefficient near 300 K was typically 10% from the measured one, and nine in ten were within 27%."}, "notes": ["Wavevectors q are in the reciprocal axes of the conventional cell.", "The values leave out spin–orbit coupling.", "The remaining notes are on the crystal's structure and ground state.", "r²SCAN puts the magnetic metals Cr, Fe and Co too low in energy beside many of their compounds, so one that has been made can seem unstable, most of all where that element is among its competing phases.", "r²SCAN can give a metal moments that are too large, or that the real one lacks, and can choose the wrong order.", "r²SCAN's large moments on Mn made several metals' volumes over 5% too large in our tests."], "caution": "Some of these results are doubtful; see the notes after them.", "structure": {"cell": {"a": 3.857, "b": 3.98, "c": 7.893}, "sites": [["Mn", "2a", 0, 0, 0], ["Mn", "2b", 0, 0.5, 0.2524], ["Co", "2a", 0, 0, 0.5149], ["Sb", "2b", 0, 0.5, 0.7556]], "relaxed_in": "r²SCAN", "starting_structure": "a calculated one from the Materials Project"}, "values": {"mean_linear_expansion_at_300_K_1e-6_per_K": null}, "ground_state": {"method": "r²SCAN", "program": "dft", "energy_above_hull_meV_per_atom": 215, "magnetic_order": "antiferromagnetic"}, "notes_on_the_results": {"notes": ["The expansion isn't settled, since at the wavevectors that were sampled some modes change so steeply with strain that by 300 K the terms which this first-order theory leaves out are large. The mode most at fault lies at 89 cm⁻¹, with 85% of its kinetic energy on Co, and has a Grüneisen parameter of 12.4. Taken at face value it gives a mean linear coefficient of 32.6 × 10⁻⁶/K. The numbers that follow may be far off, and aren't counted as results. The phonons are frozen waves at 4 special wavevectors, in supercells of up to 16 atoms, with the crystal pulled and pushed by up to 0.8%. The wavevectors were chosen from the lattice alone, since none of the learned potentials could guide the choice.", "At 300 K the mean linear coefficient is 32.6 × 10⁻⁶/K: −5.0 along a, 19.4 along b and 83.5 along c. The mean coefficient is 25.6 at 100 K and 31.3 at 200 K. By 400 K its length along an axis has changed by over 1.7%, beyond which this first-order theory isn't trusted. At face value, and if the crystal stays solid, it gives 33.0 at 400 K, 33.1 at 500 K, 33.1 at 700 K, 32.8 at 1000 K, 32.4 at 1300 K and an average of 33.0 from 300 to 1000 K, which isn't counted as a result. The modes and the stiffness are kept as at 0 K, so above 300 K a real crystal's coefficient usually rises further than these do.", "At 300 K the coefficient is the mean Grüneisen parameter, 2.09, times the heat capacity, 2.66 J/(K cm³), over three times the bulk modulus, 56.7 GPa by Reuss's bound, all at the volume that zero-point motion gives at 0 K. The first two multiply to the thermal pressure coefficient, by which the pressure rises at fixed volume: 5.55 MPa/K. The full quasi-harmonic approximation, which lets the crystal soften as it swells, runs away by 300 K. Here the full approximation takes each frequency as a straight line in the strain. In our test on seven cubic crystals, a fifth to a third of its rise over the first-order value came from that simplification.", "The lowest third of the modes, at 83 cm⁻¹ on average and with 40% of their kinetic energy on Co, have a Grüneisen parameter of 3.35, and add 17.7 × 10⁻⁶/K to the mean coefficient. For the middle third (145 cm⁻¹, 45% on Mn) those are 1.19 and 6.1, and for the highest (209 cm⁻¹, 79% on Mn) 1.88 and 9.3. Each parameter may be off by 0.4 or more. The electrons add −0.4 × 10⁻⁶/K to the mean coefficient. Modes with a negative Grüneisen parameter cancel 13% of what the rest adds.", "If the cell were held, the thermal pressure would grow by 5.90 along a, 6.12 along b and 5.49 along c, in MPa/K. The compliances that turn that into strain, at the volume of 0 K, are S₁₁ = 11.9, S₂₂ = 9.06, S₃₃ = 31.8, S₁₂ = −2.28, S₁₃ = −11.2 and S₂₃ = −4.11 per TPa.", "Zero-point motion changes the static crystal's volume by +0.84%, and warming to 300 K by a further +2.28%, which makes 15.62 Å³ per atom. The bulk modulus, 71.3 GPa in the static crystal, changes far more steeply with that than a crystal's usually does. So it isn't given when warm, and the coefficients, which are divided by it, are less sure. The heat capacity at 300 K is 24.3 J/(K·mol of atoms) at constant volume, and 25.8 at constant pressure. Of each, 0.5 is the electrons'.", "The calculated modes' frequencies follow, in cm⁻¹ at the volume of 0 K, with each one's Grüneisen parameter under an even pressure in brackets. At q = (0, 0, 1/2), which stands for 25.0% of the zone: 50 (3.25), 55 (3.30), 65 (9.62), 101 (3.21), 132 (1.93), 137 (−0.36), 159 (2.66), 159 (1.82), 161 (2.47), 224 (1.03), 227 (2.35), 232 (1.46). At q = (0, 1/2, 0), which stands for 25.0% of the zone: 74 (−1.82), 82 (−1.88), 103 (4.28), 118 (1.81), 120 (2.07), 130 (−0.91), 164 (1.56), 169 (1.18), 187 (2.74), 194 (3.17), 199 (1.09), 232 (2.07). At q = (1/2, 0, 0), which stands for 25.0% of the zone: 51 (13), 91 (5.37), 96 (−3.67), 112 (2.39), 126 (0.57), 140 (−0.88), 168 (1.61), 170 (1.38), 182 (1.01), 192 (2.33), 208 (1.88), 232 (1.88). At q = (1/2, 1/2, 1/2), which stands for 25.0% of the zone: 54 (−3.15), 77 (18), 93 (0.87), 112 (2.38), 117 (−1.69), 121 (1.23), 138 (1.02), 175 (1.10), 184 (2.30), 185 (2.76), 231 (1.29), 253 (1.61).", "In DFT the crystal has no imaginary mode at the wavevectors that were calculated for these numbers, at the volume that it has at rest. The electrons are smeared by 0.25 eV, which can hide an instability that comes from states near the Fermi level. But in the learned potential PET-OMat, which relaxes the structure in place of DFT, the crystal doesn't keep its structure. None of the distortions that DFT tried, which a separate search in learned potentials chose and which were frozen in with nothing relaxed, lowers its energy by as much as 0.3 meV per atom. If it has a very soft mode after all, so few wavevectors miss what that adds. In a metal the axes are much less sure than their mean. Left out are defects, melting and other changes of phase, and any anharmonicity beyond the modes' shift with strain. The spins are held in their order of 0 K at every temperature, so the change of volume as that order is lost, as in Invar, is left out too, as is their heat capacity. In our test the first-order coefficient in plain r²SCAN was 15% too low for Ti, and 11% for Cu. Heat's excitation of an ion's low-lying d or f levels isn't calculated, so where such levels are unequally filled the axes can be far off.", "A separate calculation of its harmonic spectrum, by frozen waves, found no imaginary mode at its own wavevectors.", "The remaining notes are on the crystal's structure and ground state.", "The crystal's relaxation began in space group F-43m with 4 atoms in the primitive cell, and didn't keep that symmetry.", "Against the structure on which the magnetic orders were first compared, the lowest one's relaxation strains the crystal by up to 23.7% and shifts atoms by up to 0.06 Å."]}, "run_times": {"this_property": ["The learned potential PET-OMat, relaxation (4 atoms): 16 s on 4 vCPUs (AMD EPYC).", "The learned potential PET-OMat, search for soft phonons and shears in small supercells, with nothing relaxed (8-atom unit cell, 25 irreducible q-points): 50 s on 4 vCPUs (AMD EPYC).", "The learned potential PET-MAD, search for soft phonons and shears in small supercells, with nothing relaxed (8-atom unit cell, 25 irreducible q-points): 82 s on 4 vCPUs (AMD EPYC).", "r²SCAN single point, 120 runs (spin-polarised): from 21 s (8 atoms, 1,100 k-points) to 2.5 min (16 atoms, 140 k-points) on 16 vCPUs, summing to 2.7 h.", "Together these used 44 vCPU-hours."]}}